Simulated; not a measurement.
{"formula": "Cd(BF4)F", "space_group": "C2/c", "property": "relaxed structure and formation energy", "method": {"name": "r²SCAN", "program": "dft", "known_error": "On oxides and halides in our tests, it missed measured formation enthalpies by 0.07 eV per atom and volumes by 1% on average. Its competing phases and elements may have used any of our builds. Put on one zero, their energies agreed within 0.13 meV per atom in nine of ten, but about one magnetic run in fifty ended in another state."}, "notes": ["The hull is built from a list of measured and predicted phases of these elements, in the same method. Most of those were relaxed by a learned potential and then loosely by DFT, which in a few left the potential's cell as it was.", "A label such as F1 counts that element's sites, in the structure's order.", "The formation energy is relative to hcp Cd, α-rhombohedral B and F₂ molecules.", "Our list of phases has no other structure of this formula, so none was compared.", "The gap of a halide in r²SCAN is typically 25 to 35% too narrow, by our tests."], "structure": {"cell": {"a": 7.99, "b": 7.319, "c": 7.918, "beta": 120.42}, "sites": [["Cd", "4a", 0, 0, 0], ["B", "4e", 0, 0.4082, 0.25], ["F", "4e", 0, 0.9098, 0.25], ["F", "8f", 0.0219, 0.2977, 0.4053], ["F", "8f", 0.1642, 0.4815, 0.8158]], "relaxed_in": "r²SCAN", "before_relaxation": {"source": "a calculated one from the Alexandria database", "space_group": "C2/c", "cell": {"a": 8.11, "b": 7.647, "c": 7.993, "beta": 119.99}, "sites": [["Cd", "4a", 0, 0, 0], ["B", "4e", 0, 0.3987, 0.25], ["F", "4e", 0, 0.9102, 0.25], ["F", "8f", 0.0128, 0.292, 0.4016], ["F", "8f", 0.1633, 0.4937, 0.8222]]}}, "values": {"formation_energy_eV_per_atom": -2.8, "energy_above_hull_meV_per_atom": 47, "cohesive_energy_eV_per_atom": 4.47, "band_gap_eV": 5.27, "gap_is_direct": true, "least_direct_gap_eV": 5.27, "density_g_per_cm3": 3.63, "volume_Å3_per_atom": 14.26, "magnetic_order": "none", "dimensions_of_bonding": 3, "is_polar": false, "nearest_neighbours_Å": {"B–F": 1.4, "Cd–F": 2.09}, "neighbours": {"Cd": "6 F (2 at 2.09, 2 at 2.32 and 2 at 2.34 Å) [CdF₆ octahedron, uneven bonds]", "B": "4 F (2 at 1.40 and 2 at 1.41 Å)", "F1": "2 Cd at 2.09 Å (143° apart)", "F2": "1 B at 1.41 Å and 1 Cd at 2.34 Å (B–F–Cd 145°)", "F3": "1 B at 1.40 Å and 1 Cd at 2.32 Å (B–F–Cd 140°)"}, "shortest_distances_of_other_pairs_Å": {"Cd–Cd": 3.96}, "lowest_mixture_of_other_formulas": [{"formula": "Cd(BF4)2", "space_group": "Pbca", "share_of_atoms": 0.786, "formation_energy_eV_per_atom": -2.943, "structure_is_from": "the Materials Project"}, {"formula": "CdF2", "space_group": "Fm-3m", "share_of_atoms": 0.214, "formation_energy_eV_per_atom": -2.495, "structure_is_from": "the Materials Project"}], "energy_above_that_mixture_meV_per_atom": 47}, "notes_on_the_results": {"notes": ["DFT reaches this structure both by itself and after a learned potential has taken the relaxation's first steps. No distortion of lower symmetry was looked for, except any that an order of spins or orbitals brings, so the crystal may be unstable against one.", "Through its 6 F, Cd shares corners with 2 Cd (Cd–F–Cd 143°) and 4 B. Through its 4 F, B shares corners with 4 Cd.", "The relaxed crystal is itself among the listed phases, one from Alexandria.", "No moments survive from a start with parallel spins.", "The band gap is direct, at Γ."]}, "run_times": {"relaxation_and_ground_state": ["The learned potential PET-MAD, first guess at the structure, which DFT may not use (14 atoms): 17 s on 4 vCPUs (AMD EPYC).", "r²SCAN single point, 3 runs (14 atoms): from 8 s (45 k-points, spin-polarised) to 31 s (180 k-points) on 4 vCPUs, summing to 51 s.", "r²SCAN relaxation (14 atoms, 63 k-points, 6 steps): 4 s on 16 vCPUs (AMD EPYC).", "r²SCAN relaxation (14 atoms, 32 k-points, 7 steps): 10 s on 4 vCPUs (AMD EPYC).", "r²SCAN single point with band energies (14 atoms, 63 k-points, bands at 78 k-points): 6 s on 16 vCPUs (AMD EPYC).", "r²SCAN single point with band energies (14 atoms, 63 k-points, bands at 5 k-points): 10 s on 4 vCPUs (Intel Xeon).", "Together these used 8.5 vCPU-minutes."]}}